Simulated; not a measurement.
{"formula": "Ba4Gd2Cd3S10", "space_group": "Cmc2_1", "property": "orbital make-up of the electronic states", "method": {"name": "r²SCAN+rVV10, with Löwdin's projections of the states", "program": "our DFT code", "known_error": "In our tests on 61 crystals, our DFT code and VASP agreed within 0.05 eV on a centre and 1 point on a share nine times in ten, but another choice of orbitals often changes a share by 10 to 60% of itself, and typically moves a centre by 0.1 eV, or by 0.3 for an early metal's d and 0.7 for a metal's p."}, "notes": ["Our DFT code projects the states on free atoms' orbitals, made orthogonal by Löwdin's method, and our own script averages over energy, so counts and shares are approximate.", "A shell's centre is the mean energy of the middle 80% of its filled states, over all its element's atoms, and its marks are the means around their 10% and 90% points. Its count includes its share of the bonds, so a formally empty shell has one too.", "In our tests against measurement (in arXiv:1505.05245 and arXiv:2007.11150), r²SCAN put the d states of Zn and Cd 1.6 to 3.2 eV too high.", "r²SCAN puts Gd's filled 4f states about 3 eV too high, and its empty ones too low.", "Energies are from the valence-band top, and states are counted down to −12 eV, or −17 for Ba 5p, Gd 5d, Cd 4d and S 3p. A shell may have gaps between its marks, so its centre is a mean and needn't be a level. Weight in a distant band can pull a mark far out, and the centre too.", "The shares of the highest filled and the lowest empty state are means over any states that are degenerate with them. Those within 0.3 eV can differ, since a flatter band nearby can outweigh that state.", "The rest of the states lies in shells that aren't named, such as most elements' outer s, or in no orbital, as between the atoms. Most metals' empty p shells aren't projected on, so their neighbours' counts and shares take in part of that weight.", "The empty d shell of Ba is projected on for the shares, and not for the counts.", "The d shells of Ba and Gd are wide enough to take in part of the neighbours' states, so their weight in the filled states can be too high.", "These states are calculated without spin–orbit coupling, which would split Ba 5p and Gd 4f.", "The remaining notes are on the crystal's structure and ground state.", "The gap in r²SCAN+rVV10 is typically 20 to 30% too narrow, by our tests.", "r²SCAN+rVV10 can choose the wrong magnetic order, or give one to a crystal that really has none."], "caution": "The crystal's structure or ground state is in some doubt; see the notes after the results.", "structure": {"cell": {"a": 4.17, "b": 17.93, "c": 26.639}, "sites": [["Ba", "4a", 0, 0.0757, 0], ["Ba", "4a", 0, 0.0971, 0.1822], ["Ba", "4a", 0, 0.3369, 0.9538], ["Ba", "4a", 0, 0.3397, 0.2349], ["Gd", "4a", 0, 0.004, 0.3432], ["Gd", "4a", 0, 0.4196, 0.0974], ["Cd", "4a", 0, 0.2813, 0.5748], ["Cd", "4a", 0, 0.3369, 0.8052], ["Cd", "4a", 0, 0.3435, 0.3874], ["S", "4a", 0, 0.076, 0.6653], ["S", "4a", 0, 0.0917, 0.5272], ["S", "4a", 0, 0.1523, 0.8332], ["S", "4a", 0, 0.1578, 0.3617], ["S", "4a", 0, 0.2662, 0.1116], ["S", "4a", 0, 0.2865, 0.7207], ["S", "4a", 0, 0.2926, 0.4752], ["S", "4a", 0, 0.4265, 0.5902], ["S", "4a", 0, 0.4819, 0.7758], ["S", "4a", 0, 0.4888, 0.4145]], "relaxed_in": "r²SCAN+rVV10", "starting_structure": "a calculated one from the Materials Project"}, "values": {"filled_shells": {"Ba 5p": {"electrons_per_atom": 6.0, "centre_eV": -11.87, "lower_mark_eV": -12.7, "upper_mark_eV": -10.7}, "Gd 5d": {"electrons_per_atom": 1.8, "centre_eV": null, "lower_mark_eV": null, "upper_mark_eV": -1.0}, "Gd 4f": {"electrons_per_atom": 7.1, "centre_eV": -4.05, "lower_mark_eV": -4.3, "upper_mark_eV": -3.8}, "Cd 4d": {"electrons_per_atom": 10.0, "centre_eV": -7.76, "lower_mark_eV": -8.2, "upper_mark_eV": -7.4}, "S 3p": {"electrons_per_atom": 5.2, "centre_eV": -1.6, "lower_mark_eV": -3.4, "upper_mark_eV": -0.5}}, "shares_within_0.3_eV_of_the_valence_band_top_percent": {"S 3p": 89, "Ba 5d": 3, "Cd 4d": 1, "Gd 4f": 1, "Gd 5d": 1, "the rest": 4}, "shares_within_0.3_eV_of_the_conduction_band_bottom_percent": {"Ba 5d": 41, "Gd 5d": 34, "S 3p": 7, "Gd 4f": 6, "the rest": 13}, "shares_of_the_highest_filled_state_percent": {"S 3p": 91, "Gd 4f": 2, "Ba 5d": 2, "Cd 4d": 2, "Gd 5d": 1, "the rest": 3}, "shares_of_the_lowest_empty_state_percent": {"Ba 5d": 48, "Gd 5d": 37, "S 3p": 4, "Gd 4f": 1, "the rest": 10}}, "ground_state": {"method": "r²SCAN+rVV10", "program": "our DFT code", "energy_above_hull_meV_per_atom": 7, "magnetic_order": "antiferromagnetic", "kind_of_order_is_decided_in_this_method": false}, "notes_on_the_results": {"notes": ["Part of Gd 5d lies far down, among the s bands, which pull its lower mark down to −11.6 eV, and can pull its centre too, which comes out at −3.26 eV, so neither is given as a value.", "The highest energy at which Ba 5p holds most of the states is −11.49 eV, with no empty range between that and the next filled states.", "The remaining notes are on the crystal's structure and ground state.", "The magnetic order is undecided, since the lowest states are too close to rank with confidence."]}, "run_times": {"this_property": ["Our DFT code, r²SCAN+rVV10 single point with density of states, 2 runs (76 atoms, 3×3×3 k-mesh, 147-point k-mesh for the density of states, spin-polarised): 52 to 53 min each on 16 vCPUs (AMD EPYC).", "Of these, the runs added for the analysis of the shells (methods run: r²SCAN+rVV10) used 14 vCPU-hours.", "Of these, the runs added for the analysis of the band edges (methods run: r²SCAN+rVV10) used 14 vCPU-hours.", "A calculation may also rest on runs that weren't added for it."]}}